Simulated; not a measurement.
{"fragment": "CH3C(CH)OH", "formula": "C3H5O", "face": "Cu(111)", "about": "Part of a network of reactions for the thermal atomic layer deposition of Cu on itself. The slab was cut from the crystal at rev-vdW-DF2's lattice (a = 3.608 Å), and is 6.2 Å thick, with its lowest 50% of atoms held. In rev-vdW-DF2's tests of this slab with Cl, CO and an adatom, a finer k-mesh than the energies' moved an energy of adsorption by up to 0.02 eV (1.4%), a wider cell (where the site was the same) by 0.03 eV (2.2%), and more held layers by 0.04 eV (3.0%), where the percentages are of those energies' mean size.", "method": "Plane-wave PAW DFT. rev-vdW-DF2 made the structures and vibrations, from starts that learned potentials proposed, and r²SCAN+rVV10, optB88-vdW and RPBE are single points on those structures. optB88-vdW is close kin to rev-vdW-DF2, so their agreement shows little, and RPBE has no dispersion, so it binds large fragments too weakly. A star marks what is adsorbed. Each fragment is alone in its cell on a clean face, where a film that grows is crowded and rough. Energies are electronic, with no zero-point energy unless they say so. The slab is Cu64, with its lowest 32 atoms held, in a cell of 0.90 nm² by 25 Å, with a dipole correction. Its k-mesh is 2×2 shifted for structures and 4×4 shifted for energies, which are extrapolated from a Gaussian smearing of 0.2 eV. Each energy had a search for lower electronic states. rev-vdW-DF2's also tested for a magnet, and the other methods have spin only where it found one. Free molecules and solids were relaxed in rev-vdW-DF2 too, in cells and meshes of their own, and each method has one cutoff for them and the slab. Atoms count as bonded within 1.22 times the sum of their covalent radii plus 0.1 Å, and hollows of different stacking aren't told apart. Wavenumbers are with the slab held still, so by the reduced mass the stretch of a bond to one of its atoms is too low, by up to about half where that atom is much the lighter.", "search": "The learned potential PET-MAD relaxed 112 starts, which were made by docking it at random sites. It then tried 64 changes to the lowest. Another learned potential relaxed 144 more starts. DFT relaxed 5 of the proposed structures.", "known_errors": ["Against 9 binding energies of H, O and small molecules on Ru, Rh and Ir, derived from measurements, the mean absolute error was 0.33 eV (29% of the mean size) in rev-vdW-DF2, 0.49 (43%) in r²SCAN+rVV10, 0.33 (29%) in optB88-vdW and 0.29 (25%) in RPBE. In rev-vdW-DF2, all of them were too strong. RPBE's error is mostly that of NH₃ and two alkanes, which it binds too weakly or not at all. In rev-vdW-DF2, 7 differences between them of over 0.2 eV (0.61 on average) were 25% off, and 100% had the right sign. So rev-vdW-DF2 missed our pass mark (0.2 eV and 25%, with differences under 50% off and 85% right in sign). Trends between faces are barely tested. No measured case had a halogen, a precursor or a large ligand, or was on Mo or a compound.", "A random 75 early fragments were searched again, about three times as hard and from another seed. In rev-vdW-DF2 that found a state over 0.1 eV lower (3% of a mean formation energy) in 6 of them, by at most 0.8 eV. The larger ones among them had had about 50 to 65 starts on PET-MAD, where later ones have 112."], "formation_energy_eV": {"reaction": "3 CH4(g) + H2O(g) → CH3C(CH)OH* + 4.5 H2(g)", "rev-vdW-DF2": 3.42, "r²SCAN+rVV10": 3.57, "optB88-vdW": 3.39, "RPBE": 4.54, "range": "1.15 eV, 31% of their mean size (0.18 eV without RPBE)", "signs": "agree"}, "in_rev-vdW-DF2": {"bonded": "C to 3 Cu", "bonds_to_the_slab_Å": {"C1–Cu(s)": [2.04, 2.09, 2.31]}, "own_bonds_Å": {"C1–H2": 1.12, "C1–C3": 1.38, "C3–C4": 1.5, "C4–H5": 1.1, "C4–H6": 1.09, "C4–H7": 1.1, "C3–O8": 1.34, "O8–H9": 0.99}, "bader_charge_e": -0.29, "bader_charges_e": {"C1": -0.4, "H2": -0.01, "C3": 0.57, "C4": 0.04, "H5": 0.04, "H6": 0.02, "H7": 0.03, "O8": -1.09, "H9": 0.52}, "work_function_eV": {"clean": 5.02, "with_it": 4.45}, "d_band_centre_of_the_bonded_atoms_when_clean_eV": -2.44, "largest_move_of_a_slab_atom_Å": 0.13, "wavenumbers_cm-1": "35 45 65 123 151 213 236 475 499 569 582 703 873 997 1008 1130 1226 1350 1363 1411 1417 1483 2758 2946 2999 3056 3210", "poses_and_their_eV_above_it_on_the_structures_mesh": [["C to 3 Cu", 0.0], ["C to 2 Cu; O to 1 Cu", 0.07], ["C to 2 Cu; O to 1 Cu", 0.08]], "structure_Å": "C1 0.00 0.00 1.61; H2 0.88 0.64 1.88; C3 -0.65 -0.30 2.80; C4 -0.28 0.29 4.12; H5 -1.16 0.77 4.57; H6 0.53 1.03 4.03; H7 0.04 -0.51 4.81; O8 -1.68 -1.15 2.93; H9 -1.87 -1.57 2.05; Cu(s) 0.08 -1.37 0.11; Cu(s) -1.20 0.84 0.12; Cu(s) 1.39 0.86 -0.01"}, "run_times": ["a search for a fragment's poses with the learned potential PET-MAD (73 atoms): 648 s on 16 vCPUs (Intel Xeon).", "relaxations with a learned potential, and not DFT (73 atoms): 21 s on one shared H100.", "rev-vdW-DF2 relaxation of a slab, 6 runs (64 to 73 atoms): 33 to 158 s each on 16 vCPUs (AMD EPYC, Intel Xeon).", "rev-vdW-DF2 single point on a slab, with a search for lower electronic states, 4 runs (64 to 73 atoms): 22 to 638 s each on 16 vCPUs (AMD EPYC, Intel Xeon).", "r²SCAN+rVV10 single point on a slab, with a search for lower electronic states, 2 runs (64 to 73 atoms): 210 to 256 s each on 16 vCPUs (AMD EPYC, Intel Xeon).", "optB88-vdW single point on a slab, with a search for lower electronic states, 2 runs (64 to 73 atoms): 73 to 218 s each on 16 vCPUs (Intel Xeon).", "RPBE single point on a slab, with a search for lower electronic states, 2 runs (64 to 73 atoms): 50 to 100 s each on 16 vCPUs (AMD EPYC, Intel Xeon).", "rev-vdW-DF2 force constants of an adsorbate by finite differences in the DFT code, 2 runs (73 atoms): 276 to 446 s each on 16 vCPUs (AMD EPYC)."]}